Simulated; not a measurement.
{"film": "amorphous WO₃", "guest": "Sb", "charge": "+3", "method": "Plane-wave PAW DFT in our DFT code, at Γ, in fixed periodic cells with one added atom of the guest. Many starts were proposed by a learned potential, and r²SCAN found every structure here, with a cutoff of 330 eV, coarse grids and a held total spin. Energies are single points at those structures, with a free spin and the program's search for lower electronic states, in r²SCAN, r²SCAN+rVV10 and PBEsol at 570 eV, and in HSE06 and DD-PBE0 at 510 eV. (The cutoffs are smooth, and the program's warnings quote their upper ends, 10% higher.) Another method may prefer another site, spin or path than r²SCAN's. DD-PBE0 is PBE0 with 1/ε∞ of exact exchange, here 0.29. A full shell with a wide gap was tested for a magnetic state only in r²SCAN. There is no spin–orbit coupling, and no thermal or zero-point term. A cell's highest filled and lowest empty Kohn–Sham levels are given where they lie at the guest, shifted for its images, which can put them outside the gap.", "cells": "The film is modelled by 6 periodic cells, with no surface, which were chosen from 7 for a low energy and a wide gap. First the learned potential PET-MAD-S 1.6 quenched them from the melt at a median rate of about 70 K/ps, with springs to keep hot anions from pairing. r²SCAN, in an earlier build of our DFT code, then aged each by keeping whichever of over 100 local disturbances lowered it, and r²SCAN+rVV10 relaxed it to zero stress. The cells that are wide enough to use are open ones, with large voids and many terminal O. This record uses 2 of them.", "check_against_measurements": "This film and charge haven't been checked. In the method's main check, which it missed, singly charged ions' barriers in SiO₂ and As₂Se₃ were about a quarter too low. Six looser comparisons were from 56% too low to 31% too high, and four disputed or doubtful measurements were missed by factors of 2 to 9.", "known_errors": "Cells' barriers scatter by a median 21% of their mean. A missed chain leaves a barrier too high, and a missed site too low. Searched twice as hard from another seed, 11 barriers under 2.8 eV moved by a mean of 7% (37% at worst). Higher ones are usually too high: 11 moved by a mean of 12% (39% at worst), mostly downwards. The RPA, at r²SCAN's structures, differed from 113 full shells' barriers by a mean of 4%, and VASP's r²SCAN from 14 barriers by 1%. In cells four times as large, 9 barriers at charge +1 moved by a mean of 1.4%, and 3 other saddles weren't found again. Real films have rarer and deeper traps, and other defects, than a few small cells do.", "film_alone": {"atoms_in_a_cell": {"O": 81, "W": 27}, "density_g_per_cm3": 5.0, "gap_at_Γ_eV": {"r²SCAN": 2.71, "r²SCAN+rVV10": 2.71, "PBEsol": 2.35, "HSE06": 3.7, "DD-PBE0": 4.81}}, "definitions": "A cell's barrier is the highest top on the lowest chain of hops found that takes the guest from its lowest site to a site at least 10 Å away, and counts from the lowest site. The search, in r²SCAN, pulled the guest from the low sites in many directions, ran elastic bands between some of them, converged the saddles that mattered, and relaxed to both sides of each. The other methods were run only at the first site and r²SCAN's one or two highest tops, so they can miss their own highest. It's that atom's own barrier, with no field and no other defect. The charge is the whole cell's, and the barrier has no correction for its images. The film's strain energy is that of its atoms as they stand, with the guest taken away, over the untouched film. Its lasting change compares the last site with the first, each emptied and relaxed. Two of the film's atoms count as bonded up to 0.33 Å over their covalent radii's sum, unless both are Si, Ge, B or P and they share two or more N, O or C neighbours. A bond is listed as broken or made only if their distance also changes by over 0.5 Å, and a metal's contacts with metals, Si or Ge aren't listed.", "this_charge's_mean_energy_over_the_stablest_at_mid-gap_eV": {"r²SCAN": 0.0, "HSE06": 0.61}, "methods_spread_percent_of_r²SCAN's": 8, "methods_agree_on_the_cells'_order": true, "rates": {"about": "log₁₀ of the rate a second of such a move, from each method's mean barrier, with an assumed prefactor of 10¹³ a second, no field, and the film and the charge unchanged. An error of 0.2 eV is 1.5 powers of ten at 400 °C.", "100 °C": {"r²SCAN": -20.6, "r²SCAN+rVV10": -21.8, "PBEsol": -19.1, "HSE06": -20.2, "DD-PBE0": -20.4, "r²SCAN's_slowest_and_fastest_cells": [-23.5, -17.9]}, "400 °C": {"r²SCAN": -5.6, "r²SCAN+rVV10": -6.3, "PBEsol": -4.8, "HSE06": -5.4, "DD-PBE0": -5.5, "r²SCAN's_slowest_and_fastest_cells": [-7.2, -4.1]}}, "by_cell": {"cell 1": {"search": "5 paths that a learned potential proposed, 228 pulls and 8 bands met 179 sites and 28 converged saddles, in 15,022 force calls, of which the last 4,073 gained little or nothing.", "r²SCAN": {"lowest_site": {"film's_bonds_changed": {"broken": {"W–O": 7}, "made": {"W–O": 9}}, "neighbours_Å": "O 1.92, O 1.99, O 2.02", "guest's_Bader_charge_e": 2.1, "cell's_moment_μB": 0, "film's_strain_energy_eV": 3.35, "atoms_within_3.6_Å_of_the_guest_xyz": "O 1.62 0.99 0.28; O 0.89 -1.75 0.32; O 0.18 -0.12 -2.00; O -2.28 -1.16 -2.08; O 3.15 -0.92 -1.18; W -1.08 -0.27 -3.33"}, "highest_top": {"distance_from_the_lowest_site_Å": 3.4, "film's_bonds_changed_since_then": {"broken": {"W–O": 7}, "made": {"W–O": 7}}, "neighbours_Å": "O 1.88, O 1.91", "guest's_Bader_charge_e": 2.0, "cell's_moment_μB": 0, "lowest_empty_level": {"over_the_film's_valence_edge_eV": 1.72, "share_on_the_guest": 0.62}, "film's_strain_energy_eV": 5.2, "atoms_within_3.6_Å_of_the_guest_xyz": "O -0.06 -1.52 1.11; O 1.13 1.11 1.07; O 3.18 -0.59 0.99; O -0.52 1.59 2.95; O 1.17 -0.84 3.21"}, "hops": [{"top_eV": 1.46, "neighbours_at_the_top_Å": "O 1.96, O 2.06, O 2.17", "next_site_eV": 0.42, "neighbours_there_Å": "O 1.96, O 1.99, O 2.02", "guest_moves_Å": 3.0, "film's_largest_move_Å": 1.2, "lesser_sites_passed": 4}, {"top_eV": 1.89, "neighbours_at_the_top_Å": "O 1.93, O 2.03, O 2.20", "next_site_eV": 1.29, "guest_moves_Å": 1.3, "film's_largest_move_Å": 2.0, "lesser_sites_passed": 2}, {"neighbours_at_the_top_Å": "O 1.88, O 1.91", "next_site_eV": 1.04, "neighbours_there_Å": "O 1.95, O 1.96, O 2.01", "guest_moves_Å": 3.6, "film's_largest_move_Å": 2.8, "lesser_sites_passed": 3}, {"top_eV": 2.28, "neighbours_at_the_top_Å": "O 1.99, O 2.02, O 2.10", "next_site_eV": 1.27, "neighbours_there_Å": "O 1.98, O 1.98, O 2.04", "guest_moves_Å": 1.7, "film's_largest_move_Å": 2.5, "lesser_sites_passed": 2}, {"top_eV": 1.74, "top_is": "the highest point of a pull or a band, as no saddle converged", "neighbours_at_the_top_Å": "O 2.00, O 2.02, O 2.06", "next_site_eV": 1.05, "neighbours_there_Å": "O 2.09, O 2.09, O 2.19, O 2.21, O 2.55", "guest_moves_Å": 2.8, "film's_largest_move_Å": 1.2, "lesser_sites_passed": 1}, {"top_eV": 1.88, "neighbours_at_the_top_Å": "O 1.99, O 2.02, O 2.08", "next_site_eV": 1.73, "neighbours_there_Å": "O 1.99, O 2.00, O 2.05", "guest_moves_Å": 2.6, "film's_largest_move_Å": 2.5}], "film's_bonds_changed_at_the_end": {"broken": {"W–O": 8}, "made": {"W–O": 5}}, "lasting_change_in_the_film_eV": 0.65}}, "cell 2": {"search": "21 paths that a learned potential proposed, 684 pulls and 20 bands met 431 sites and 102 converged saddles, in 44,709 force calls, of which the last 7,741 gained little or nothing. It had gone on from a lower site that was found after it first ended.", "r²SCAN": {"lowest_site": {"film's_bonds_changed": {"broken": {"W–O": 6}, "made": {"W–O": 4}}, "neighbours_Å": "O 1.98, O 2.04, O 2.06, O 2.46", "guest's_Bader_charge_e": 2.15, "cell's_moment_μB": 0, "film's_strain_energy_eV": 3.67, "atoms_within_3.6_Å_of_the_guest_xyz": "O -1.81 0.05 0.81; O 0.51 1.00 1.70; O 1.10 -1.50 0.88; O -0.90 -2.18 -0.68; O 1.99 2.56 -0.23"}, "highest_top": {"distance_from_the_lowest_site_Å": 3.7, "film's_bonds_changed_since_then": {"broken": {"W–O": 3}, "made": {"W–O": 4}}, "neighbours_Å": "O 1.98, O 2.01, O 2.06", "guest's_Bader_charge_e": 2.1, "cell's_moment_μB": 0, "film's_strain_energy_eV": 4.76, "atoms_within_3.6_Å_of_the_guest_xyz": "O 0.74 1.36 1.23; O -1.72 0.21 1.01; O 1.54 -1.36 0.19; O 0.23 -1.00 2.63; W 2.31 1.37 2.16; O 3.31 0.21 1.30"}, "hops": [{"top_eV": 0.58, "neighbours_at_the_top_Å": "O 1.97, O 2.07, O 2.18, O 2.58", "next_site_eV": 0.29, "neighbours_there_Å": "O 2.00, O 2.08, O 2.09, O 2.40", "guest_moves_Å": 1.8, "film's_largest_move_Å": 2.5, "lesser_sites_passed": 1}, {"top_eV": 2.58, "neighbours_at_the_top_Å": "O 1.88, O 1.94", "next_site_eV": 2.1, "neighbours_there_Å": "O 1.94, O 2.02, O 2.07", "guest_moves_Å": 5.0, "film's_largest_move_Å": 2.5, "lesser_sites_passed": 3}, {"top_eV": 2.7, "neighbours_at_the_top_Å": "O 1.98, O 2.01, O 2.06", "next_site_eV": 1.89, "neighbours_there_Å": "O 2.02, O 2.03, O 2.14, O 2.14", "guest_moves_Å": 1.4, "film's_largest_move_Å": 1.2}, {"top_eV": 2.66, "neighbours_at_the_top_Å": "O 2.04, O 2.05, O 2.11, O 2.64", "next_site_eV": 1.98, "neighbours_there_Å": "O 1.97, O 2.00, O 2.04", "guest_moves_Å": 2.7, "film's_largest_move_Å": 1.1, "lesser_sites_passed": 2}, {"top_eV": 2.69, "neighbours_at_the_top_Å": "O 1.90, O 1.94", "next_site_eV": 1.09, "neighbours_there_Å": "O 1.96, O 1.98, O 2.02", "guest_moves_Å": 2.7, "film's_largest_move_Å": 0.8}, {"top_eV": 1.89, "neighbours_at_the_top_Å": "O 1.92, O 1.97, O 2.62", "next_site_eV": 0.53, "neighbours_there_Å": "O 1.96, O 2.01, O 2.06", "guest_moves_Å": 3.2, "film's_largest_move_Å": 1.5, "lesser_sites_passed": 1}], "film's_bonds_changed_at_the_end": {"broken": {"W–O": 2}, "made": {"W–O": 3}}, "lasting_change_in_the_film_eV": -0.4}}}, "doubts": ["Some of these results are doubtful; see the notes after them."], "notes_on_the_results": {"doubts": ["In cell 1 the guest leaves the film damaged, so a lower way probably exists, which may be a collective one."]}, "run_times": ["further relaxations at one charge, in r²SCAN at the searches' cutoff, in our DFT code, 2 runs (109 atoms): 138 to 148 s each on one H100.", "a stretch of the search for hops, in r²SCAN at the searches' cutoff, in our DFT code, 7 runs (109 atoms): 382 to 2,316 s each on one H100.", "searches for saddles and their ends with a learned potential, and not DFT, 6 runs (109 atoms): 297 to 750 s each on one shared H100.", "saddles from proposed paths, in r²SCAN at the searches' cutoff, in our DFT code, 3 runs (109 atoms): 132 to 320 s each on one H100.", "single points in r²SCAN, with the search for lower states, in our DFT code, 9 runs (108 to 109 atoms): 161 to 1,910 s each on 8 vCPUs (AMD EPYC 9755).", "single points in r²SCAN, then r²SCAN+rVV10, then PBEsol, with the search for lower states, in our DFT code, 6 runs (109 atoms): 240 to 438 s each on 8 vCPUs (AMD EPYC 9755).", "single points in HSE06, then DD-PBE0, with the search for lower states, in our DFT code, 6 runs (109 atoms): 22 to 29 s each on one H100.", "relaxations of the film with the guest taken out, in r²SCAN at the searches' cutoff, in our DFT code, 3 runs (108 atoms): 350 to 873 s each on 4 vCPUs (AMD EPYC 9755)."]}